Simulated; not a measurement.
{"material": "amorphous SiO₂/largely crystalline HfO₂ with an oxide layer of 75% Sr and 25% Ti", "family": "dipole layers between amorphous silica and largely crystalline hafnia", "design": {"dopant": "Ti", "codopant": "Sr", "share": 75}, "added_cations_1e14_per_cm2": {"Sr": 5.44, "Ti": 1.81}, "method": "Learned potentials made this structure. NEP89 quenched the two films, and PET-MAD relaxed them, and then, with every mass set to 25 u, melted the middle of the stack at 5000 K, held it at 3200 K for 4.5 ps, cooled it to 1400 K in 9 ps and then to 100 K, and relaxed it. r²SCAN at 500 eV (PAW, Γ point, dipole correction) then relaxed it for up to 12 steps, towards 0.12 eV/Å. Atoms tagged 0 stayed where the potentials put them, and those tagged 2 moved as one body. The undoped stacks' and crystalline oxides' values were calculated beforehand in the DFT code, with the same PAW files. A threshold shift is the vacuum step of a blank, which is the same stack with a layer of HfO₂, less this stack's.", "check_against_measurements": "This method missed its check: for six elements, differences between mean shifts were 0.32 V off, where 0.25 was allowed and predicting no change gives 0.44. That supports a large change's direction, and not its size. The other quantities are unchecked. Measured with Sr alone, in other stacks: the most negative of five caps of unknown dose (Kirsch et al., Applied Physics Letters, 2008), whose shifts were 0.25 to 0.6 V in size (Sivasubramani et al., VLSI Symposium 2007). Measured with Ti alone, in other stacks: about +0.25 V for 1 nm of its oxide (Maeng et al., Applied Physics Letters 96, 082905, 2010).", "limits": "There is no silicon channel, gate metal or fixed charge, and the layer was put at the interface by hand. The potentials have no explicit long-range electrostatics. PET-MAD's energies favour large dipoles more than r²SCAN's do, so it probably exaggerates differences between layers. The slab's free faces can set its gap. The melt's height is fixed by an assumed volume for each oxide, which the added thickness mostly repeats.", "note": "This is one small glass. Its step scatters from glass to glass by 0.6 to 1.2 V, depending on the layer, so only the mean of many is a prediction. A state's shares are as the DFT code divides it among the atoms, and another division would give other shares.", "zero_of_the_shifts": "The blank only adds HfO₂ to HfO₂, which should shift nothing, yet its vacuum step lies 0.26 ± 0.05 V from that of the stack with no layer, for an unknown cause. So the zero of these shifts is unsure by about that much, and those from the blank were mostly more negative than the measured ones.", "threshold_shift_of_all_cells_V": {"mean": -0.927, "standard_error": 0.08, "cells": 128, "mean_from_the_stack_with_no_layer": -0.662}, "r2SCAN": {"vacuum_step_hafnia_less_silica_eV": -0.116, "slab_gap_eV": 3.154, "highest_filled_state_shares": {"Si": 0.0, "O": 0.95, "Hf": 0.04, "Sr": 0.0, "Ti": 0.0}, "lowest_empty_state_shares": {"Si": 0.01, "O": 0.21, "Hf": 0.02, "Sr": 0.01, "Ti": 0.76}, "threshold_shift_V": -0.736, "largest_force_left_eV_per_angstrom": 0.113, "dopants": {"Sr": {"effective_coordination_number": 5.5, "oxygen_bond_angstrom": 2.535, "share_of_its_oxygens_on_Si": 0.48, "share_of_its_oxygens_on_Hf": 0.63}, "Ti": {"effective_coordination_number": 4.24, "oxygen_bond_angstrom": 1.873, "share_of_its_oxygens_on_Si": 0.44, "share_of_its_oxygens_on_Hf": 0.56}}, "Si_O_Si_bridges": 42, "oxygens_on_one_Si": 12, "O_O_bonds": 0}, "structure_from_the_learned_potentials": {"cell_angstrom": [10.5, 10.5, 29.0], "elements": "Si O Si O O O O O O Si O O O O Si Si O Si O Si O O O O Si O Si Si O O Si O O Si Si Si O O O Si O Si O O O Si Si Si Si O O O O O O O O O O O Si Si O O Si O O Si O O O O O O O Hf Hf O O Hf O O O Hf O O Hf O Hf O O Hf O Hf O O Hf Hf O O Hf O O Hf O O O O Hf Hf Hf O O O O O Hf O Hf O O O O O O O O Hf Hf O O O Hf Hf Hf O O O O O O Hf Hf O Sr O O Sr Sr O Sr O O O Sr Ti O O Ti O Sr O", "tags": "000101000011010100011110011110011111011001010010000110010001110111100011112121111121212121212111112212112121222211122122222112111221221212221222111111111111111111", "positions_angstrom": [[9.522, 5.212, 6.402], [1.116, 10.161, 7.612], [8.882, 2.516, 6.395], [3.307, 9.495, 14.079], [2.77, 6.05, 5.569], [7.267, 2.242, 13.265], [8.828, 3.955, 5.618], [6.67, 3.954, 8.968], [2.35, 8.626, 5.687], [1.227, 9.735, 6.022], [2.37, 9.278, 11.728], [9.023, 4.875, 12.924], [7.623, 1.512, 6.128], [4.077, 8.37, 9.93], [9.323, 7.994, 6.341], [3.346, 4.521, 9.188], [2.025, 3.406, 5.307], [4.542, 7.228, 8.852], [2.175, 1.933, 7.357], [2.616, 9.059, 10.153], [8.748, 1.45, 10.328], [0.685, 1.853, 9.436], [0.095, 2.732, 11.876], [5.944, 7.46, 8.034], [6.15, 8.318, 6.654], [5.82, 9.019, 13.503], [1.041, 3.638, 15.188], [10.297, 8.216, 9.356], [2.642, 0.084, 9.53], [8.635, 5.38, 7.769], [1.447, 2.0, 5.9], [7.731, 9.54, 10.718], [6.014, 2.25, 10.959], [8.032, 8.06, 11.351], [5.762, 2.219, 12.593], [10.0, 2.517, 10.422], [1.71, 0.561, 5.179], [4.179, 3.119, 9.436], [6.502, 7.405, 11.426], [3.375, 7.465, 6.137], [9.518, 6.581, 5.559], [4.772, 10.204, 14.003], [7.717, 8.217, 6.234], [4.428, 5.743, 9.431], [3.365, 7.484, 7.763], [2.111, 4.739, 6.283], [2.709, 8.366, 13.045], [8.258, 4.146, 8.744], [6.875, 0.624, 7.294], [3.033, 4.495, 7.578], [9.944, 7.774, 7.847], [10.296, 9.31, 18.242], [1.227, 10.297, 16.353], [5.924, 9.937, 6.746], [8.842, 2.826, 7.993], [10.044, 9.778, 9.672], [4.935, 7.755, 5.682], [0.576, 4.932, 6.781], [10.242, 9.147, 5.653], [1.378, 8.022, 9.714], [8.592, 10.485, 9.705], [5.736, 2.68, 9.426], [5.98, 1.523, 8.286], [9.257, 7.408, 10.387], [5.565, 7.545, 12.786], [9.277, 4.006, 10.038], [8.566, 7.857, 12.863], [1.67, 0.915, 8.51], [10.326, 1.927, 6.023], [8.086, 10.448, 8.139], [2.205, 4.557, 10.299], [3.973, 7.391, 12.589], [3.42, 1.236, 18.114], [6.451, 6.532, 18.07], [1.518, 4.718, 23.816], [1.642, 10.335, 18.477], [8.524, 6.162, 22.286], [1.561, 8.902, 19.933], [8.473, 8.962, 19.85], [10.232, 7.764, 19.679], [3.334, 9.232, 18.146], [1.57, 1.172, 20.102], [6.767, 2.327, 21.81], [1.663, 5.28, 18.284], [1.512, 2.274, 23.753], [0.076, 6.58, 18.06], [3.267, 3.57, 23.392], [8.628, 3.618, 19.357], [6.768, 3.577, 23.397], [1.361, 3.698, 19.523], [5.022, 9.968, 23.813], [3.284, 2.576, 19.626], [10.265, 7.57, 21.795], [3.295, 7.813, 19.702], [10.457, 1.481, 18.028], [8.524, 6.484, 20.105], [8.498, 10.41, 18.424], [5.068, 10.385, 18.543], [6.772, 10.297, 21.999], [8.524, 9.974, 23.81], [10.213, 2.546, 19.765], [3.272, 5.041, 22.001], [8.731, 7.158, 15.639], [6.829, 7.726, 19.639], [10.268, 10.296, 21.989], [1.594, 6.366, 20.135], [3.266, 2.32, 21.805], [1.8, 2.31, 15.748], [5.022, 0.911, 22.29], [10.272, 8.823, 23.379], [1.519, 0.908, 22.278], [10.26, 2.324, 21.799], [4.984, 3.716, 20.027], [3.294, 6.488, 18.112], [1.579, 4.216, 13.814], [8.52, 2.282, 23.762], [5.022, 6.159, 22.289], [5.097, 8.936, 19.929], [3.273, 8.822, 23.383], [6.782, 7.575, 21.804], [3.275, 7.568, 21.8], [3.274, 10.293, 21.992], [5.016, 4.72, 23.821], [5.228, 0.252, 15.438], [6.808, 9.234, 17.965], [1.521, 7.526, 23.748], [3.384, 3.958, 17.984], [8.06, 6.231, 14.086], [6.764, 2.677, 19.548], [8.531, 7.531, 23.761], [6.771, 5.047, 22.007], [0.874, 4.728, 16.409], [8.519, 0.915, 22.284], [1.521, 6.154, 22.282], [4.996, 5.184, 18.563], [5.014, 2.277, 23.766], [8.605, 1.145, 20.093], [5.027, 7.527, 23.759], [8.521, 4.725, 23.817], [10.27, 5.041, 21.996], [4.987, 1.172, 20.133], [6.777, 8.824, 23.389], [10.267, 3.571, 23.388], [1.522, 9.968, 23.803], [0.547, 7.867, 15.9], [4.987, 6.419, 20.196], [1.48, 7.539, 13.599], [4.271, 2.536, 15.951], [0.655, 5.585, 11.93], [8.973, 0.239, 16.276], [2.581, 2.716, 12.008], [4.734, 3.246, 13.238], [6.323, 3.825, 17.89], [6.132, 6.536, 13.903], [8.412, 5.245, 17.465], [8.624, 3.351, 13.849], [4.912, 0.791, 12.804], [7.834, 4.388, 15.075], [0.1, 1.149, 16.203], [6.744, 1.184, 18.216], [7.261, 9.196, 15.532], [10.043, 2.77, 14.994]]}, "structure_after_r2SCAN": {"cell_angstrom": [10.5, 10.5, 29.0], "elements": "Si O Si O O O O O O Si O O O O Si Si O Si O Si O O O O Si O Si Si O O Si O O Si Si Si O O O Si O Si O O O Si Si Si Si O O O O O O O O O O O Si Si O O Si O O Si O O O O O O O Hf Hf O O Hf O O O Hf O O Hf O Hf O O Hf O Hf O O Hf Hf O O Hf O O Hf O O O O Hf Hf Hf O O O O O Hf O Hf O O O O O O O O Hf Hf O O O Hf Hf Hf O O O O O O Hf Hf O Sr O O Sr Sr O Sr O O O Sr Ti O O Ti O Sr O", "tags": "000101000011010100011110011110011111011001010010000110010001110111100011112121111121212121212111112212112121222211122122222112111221221212221222111111111111111111", "positions_angstrom": [[9.522, 5.212, 6.402], [1.116, 10.161, 7.612], [8.882, 2.516, 6.395], [3.755, 9.386, 14.049], [2.77, 6.05, 5.569], [7.642, 2.299, 13.014], [8.828, 3.955, 5.618], [6.67, 3.954, 8.968], [2.35, 8.626, 5.687], [1.227, 9.735, 6.022], [2.684, 9.411, 11.719], [9.334, 4.942, 12.621], [7.623, 1.512, 6.128], [4.174, 8.425, 9.879], [9.323, 7.994, 6.341], [3.362, 4.511, 9.176], [2.025, 3.406, 5.307], [4.542, 7.228, 8.852], [2.175, 1.933, 7.357], [2.743, 9.144, 10.141], [8.749, 1.422, 10.295], [0.7, 1.849, 9.454], [-0.002, 2.606, 11.92], [5.944, 7.46, 8.034], [6.15, 8.318, 6.654], [6.178, 8.914, 13.332], [1.524, 3.639, 14.787], [10.393, 8.259, 9.322], [2.714, 0.137, 9.48], [8.635, 5.38, 7.769], [1.447, 2.0, 5.9], [7.8, 9.464, 10.674], [6.089, 2.082, 10.876], [8.188, 7.997, 11.294], [6.087, 2.217, 12.513], [9.986, 2.49, 10.41], [1.71, 0.561, 5.179], [4.218, 3.133, 9.466], [6.732, 7.222, 11.329], [3.375, 7.465, 6.137], [9.518, 6.581, 5.559], [5.232, 10.05, 14.057], [7.717, 8.217, 6.234], [4.41, 5.755, 9.445], [3.365, 7.484, 7.763], [2.111, 4.739, 6.283], [3.082, 8.392, 12.945], [8.258, 4.146, 8.744], [6.875, 0.624, 7.294], [3.033, 4.495, 7.578], [9.944, 7.774, 7.847], [11.191, 9.299, 17.792], [2.123, 10.357, 15.917], [5.924, 9.937, 6.746], [8.842, 2.826, 7.993], [10.095, 9.807, 9.636], [4.935, 7.755, 5.682], [0.576, 4.932, 6.781], [10.242, 9.147, 5.653], [1.476, 8.114, 9.742], [8.614, 10.459, 9.687], [5.764, 2.662, 9.418], [5.98, 1.523, 8.286], [9.43, 7.392, 10.346], [5.849, 7.406, 12.719], [9.282, 3.968, 10.023], [8.747, 7.883, 12.793], [1.67, 0.915, 8.51], [10.326, 1.927, 6.023], [8.086, 10.448, 8.139], [2.197, 4.523, 10.249], [4.259, 7.351, 12.454], [4.236, 1.221, 17.598], [7.342, 6.452, 17.568], [2.428, 4.666, 23.3], [2.548, 10.309, 17.996], [9.433, 6.111, 21.77], [2.473, 8.867, 19.447], [9.35, 8.924, 19.369], [11.128, 7.743, 19.204], [4.196, 9.189, 17.626], [2.445, 1.141, 19.593], [7.676, 2.275, 21.294], [2.543, 5.258, 17.842], [2.421, 2.222, 23.238], [0.98, 6.592, 17.568], [4.177, 3.518, 22.876], [9.483, 3.559, 18.959], [7.678, 3.525, 22.881], [2.248, 3.66, 19.058], [5.931, 9.916, 23.297], [4.167, 2.536, 19.142], [11.175, 7.518, 21.279], [4.21, 7.791, 19.185], [11.232, 1.471, 17.496], [9.438, 6.439, 19.576], [9.373, 10.349, 17.951], [5.958, 10.33, 17.887], [7.681, 10.245, 21.484], [9.434, 9.923, 23.295], [11.09, 2.509, 19.271], [4.181, 4.989, 21.485], [9.313, 7.03, 15.319], [7.714, 7.677, 19.112], [11.178, 10.244, 21.473], [2.482, 6.326, 19.636], [4.176, 2.268, 21.289], [2.454, 2.292, 14.884], [5.931, 0.859, 21.775], [11.181, 8.772, 22.863], [2.429, 0.856, 21.762], [11.17, 2.272, 21.283], [5.851, 3.686, 19.556], [4.191, 6.44, 17.63], [1.793, 4.431, 13.438], [9.429, 2.23, 23.246], [5.931, 6.107, 21.773], [6.004, 8.907, 19.326], [4.182, 8.77, 22.867], [7.691, 7.523, 21.288], [4.184, 7.516, 21.284], [4.183, 10.241, 21.476], [5.925, 4.668, 23.305], [5.826, -0.057, 15.5], [7.74, 9.151, 17.426], [2.43, 7.475, 23.232], [4.245, 3.921, 17.487], [8.36, 6.066, 13.964], [7.618, 2.59, 19.056], [9.441, 7.479, 23.245], [7.68, 4.996, 21.491], [1.554, 4.496, 16.152], [9.429, 0.863, 21.768], [2.43, 6.102, 21.766], [5.887, 5.131, 18.078], [5.924, 2.225, 23.25], [9.516, 1.077, 19.6], [5.936, 7.476, 23.243], [9.43, 4.673, 23.302], [11.18, 4.989, 21.481], [5.883, 1.131, 19.548], [7.686, 8.773, 22.873], [11.176, 3.519, 22.872], [2.432, 9.916, 23.287], [1.004, 8.059, 15.616], [5.901, 6.392, 19.688], [1.794, 7.607, 13.39], [4.877, 2.543, 15.54], [0.897, 5.904, 11.773], [9.904, 0.003, 15.71], [2.804, 2.775, 12.012], [5.068, 3.312, 13.048], [7.198, 3.744, 17.44], [6.393, 6.403, 13.84], [9.336, 5.142, 17.114], [9.173, 3.296, 13.451], [5.347, 0.83, 13.07], [8.388, 4.258, 14.813], [0.888, 1.093, 15.708], [7.682, 1.118, 17.68], [8.068, 9.192, 14.992], [10.561, 2.771, 14.716]]}, "run_times": ["melt and quench of 2 cells with the learned potential PET-MAD, 64 runs (162 atoms): 2,042 to 5,028 s each on 4 vCPUs (AMD EPYC, Intel Xeon).", "r²SCAN relaxation, 128 runs (162 atoms): 118 to 1,230 s each on 16 vCPUs (AMD EPYC, Intel Xeon).", "HSE06 single point, 4 runs (162 atoms): 370 to 527 s each on 16 vCPUs (AMD EPYC)."]}